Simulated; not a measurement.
{"material": "A free film of monoclinic (P2₁/c) Hf0.5Zr0.5O2 with (-111) faces, 6 layers of cations thick, at its crystal's own lattice, with 2 × (H2O taken up) on each face of the cell, doped with 1 × (2 N for O and 1 O vacancy) in the cell", "series": ["A free film of monoclinic (P2₁/c) Hf0.5Zr0.5O2 with (-111) faces, 6 layers of cations thick, at its crystal's own lattice, with both faces ended alike, doped with 1 × (2 N for O and 1 O vacancy) in the cell. What changes is the ending.", "A free film of a compound in the phase monoclinic (P2₁/c) with (-111) faces, 6 layers of cations thick, at its crystal's own lattice, with 2 × (H2O taken up) on each face of the cell, doped with 1 × (2 N for O and 1 O vacancy) in the cell. What changes is the compound.", "A free film of monoclinic (P2₁/c) Hf0.5Zr0.5O2 with (-111) faces, 6 layers of cations thick, at its crystal's own lattice, with 2 × (H2O taken up) on each face of the cell, doped with 1 × (a dopant's neutral group) in the cell. What changes is the dopant.", "A free film of Hf0.5Zr0.5O2, 6 layers of cations thick, with 4 in each, at its crystal's own lattice, with 2 × (H2O taken up) on each face of the cell, doped with 1 × (2 N for O and 1 O vacancy) in the cell. What changes is the phase and its face."], "method": "Plane-wave PAW DFT in VASP 6.6.1, with static nuclei and a 600 eV cutoff, on a neutral periodic film of Zr12Hf12O49H8N2 with 14 Å of vacuum and a dipole correction. It was cut from the crystal's r²SCAN+rVV10 structure (indexed on a cell of 5.107, 5.209 and 5.268 Å at 90.0°, 99.2° and 90.0°), with a face of 6.726 × 7.295 Å at 63.6°. Hf and Zr fill alternate planes, which cross the film. Energies are on a 1×2 k-mesh that is shifted off Γ. Levels are on a 2×2 one with Γ, which can miss a band's edge, and so are HSE06's energies, as differences from r²SCAN+rVV10's. One-shot HSE06 is HSE06's energy and levels on r²SCAN+rVV10's orbitals, without self-consistency. There is no vibrational energy, substrate or electrode. The cell has 24 cation sites, 4 in each layer, so the dopants aren't dilute. At each depth the learned potential PET-MAD, with an electrostatic term of ours, searched their sites and surroundings, from the undoped film's r²SCAN+rVV10 structure. The dopants stay in the named layers of cations, or for an anion beside them, and anything that only balances their charge may lie about a layer further. The middle is only 2 layers under a face's, so it isn't the bulk. It is both central layers, which dopants may share, so the sign of the vacuum's step there can depend on which the search took. The faces' water and hydroxyls start as in the undoped film. Their protons may move, and their O may be replaced or taken, but they weren't otherwise searched again. A vacancy is the undoped film's site that ends empty, so one at an adsorbed water's or hydroxyl's place means that this has filled the vacancy in the lattice. r²SCAN+rVV10 relaxed the lowest few, with every atom free and steps from PET-MAD, and the other functionals' values are single points on the lowest that keeps the phase, or failing that the lowest. For the solution energy the undoped film takes up 2 NH3 and gives off 3 H2O, with molecules as free ones at 0 K. By our own mark, a doped film keeps its phase if the bonds of the half of its cations that lie furthest from the dopants are, as vectors, within 0.16 Å of the undoped film's on average.", "known_errors": ["r²SCAN+rVV10's segregation energies, against 4 estimated from annealed surfaces (Y in ZrO2 and Al2O3, Ca in MgO and Mg in Al2O3): 143% off on average (our mark is 50%), and 3 are too large in size; 4 of 4 have the right sign. This missed our marks. Their trends across dopants, and the solution energies, are unchecked.", "The crystals' ionisation energies in HSE06, one-shot or self-consistent, against 9 from photoemission on oxides and GaN: 7% off on average (our mark is 10%), and 3 are too large in size; the changes between them are 71% off (mark 50%), and 24 of 27 go the right way. This missed our marks.", "A search with twice the effort, from another seed, found a lower form, by over 0.05 eV a cell, in 3 of 35 of the dopants' depths that keep their phase. The largest gain was 1.05 eV a cell, or 70% of their mean solution energy.", "With hydrogen on the faces, the levels depend on which of several nearly tied arrangements is lowest. In 33 of our first 94 watered films with several forms, those within 0.1 eV of each other differed by over 0.5 eV in the vacuum's step, and by up to 1.9 eV, or 30% of an ionisation energy.", "In PBEsol, Quantum ESPRESSO's energies for each area differ from VASP's by 1.1% on average, in 82 of our bare films.", "On average over the 306 of our bare Hf0.5Zr0.5O2 films that had both, one-shot HSE06 differs from self-consistent HSE06 by 0.2% in the energy for each area, +0.05 eV (+0.6%) in the ionisation energy and +0.13 eV (+2.4%) in the gap.", "A dopant's own empty level may be further off. One-shot gaps are wider than self-consistent ones by 10% in TiO2, 32% in CeO2, and within 5% of them in our other compounds that had both.", "A doped film often has several nearly tied forms, and which is lowest can change the vacuum's step by 1 eV, or as much as its whole size."], "thickness_at_the_crystal's_density_nm": 1.89, "segregation_energy_eV_per_N": {"about": "The film's energy with the dopants there, over that with them in its middle.", "in the top layer": {"r²SCAN+rVV10": -2.077, "r²SCAN": -2.035, "PBEsol": -1.806, "LDA": -1.887, "one-shot HSE06": -1.901, "methods_agree_on_the_sign": "yes"}, "in the second layer": {"r²SCAN+rVV10": -0.046, "r²SCAN": -0.038, "PBEsol": -0.051, "LDA": -0.063, "one-shot HSE06": -0.026, "methods_agree_on_the_sign": "too close to tell"}}, "about_the_edges": "Against the vacuum beside each face. The film's own edges are its last filled and first empty levels, wherever in the film they lie.", "the_undoped_film's_own_edges_eV": {"r²SCAN+rVV10": {"top": {"ionisation_energy": 6.58, "electron_affinity": 2.27}, "bottom": {"ionisation_energy": 6.54, "electron_affinity": 2.23}, "gap": 4.31}, "one-shot HSE06": {"top": {"ionisation_energy": 7.31, "electron_affinity": 1.82}, "bottom": {"ionisation_energy": 7.27, "electron_affinity": 1.78}, "gap": 5.49}}, "about_the_sites": "Coordinations are Hoppe's effective ones, with their weighted bond lengths, and charges are Bader's. A vacancy's place is the undoped film's O site that is left over when the others are paired with the doped film's anions. Those often move so that two or more sites share the vacancy, and another of them, a few Å away, could then as well have been given.", "with_the_dopants": {"in the top layer": {"search": "PET-MAD relaxed 1288 starts, of which 0 left the phase, and r²SCAN+rVV10 relaxed 3. The others ended +0.08 and +0.08 eV from this one.", "r²SCAN+rVV10_change_in_the_bonds_far_from_them_A": 0.0, "that_change_in_each_layer_from_the_top_A": [0.34, 0.06, 0.02, 0.01, 0.0, 0.0], "solution_energy_eV_per_N": {"r²SCAN+rVV10": 1.227, "r²SCAN": 1.196, "PBEsol": 1.117, "LDA": 1.282, "one-shot HSE06": 1.085, "methods_agree_on_the_sign": "yes"}, "change_from_the_undoped_film_in_the_top's_vacuum_over_the_bottom's_eV": {"r²SCAN+rVV10": -0.85, "r²SCAN": -0.85, "PBEsol": -0.83, "LDA": -0.85}, "the_film's_own_edges_eV": {"r²SCAN+rVV10": {"top": {"ionisation_energy": 5.69, "electron_affinity": 1.43}, "bottom": {"ionisation_energy": 6.5, "electron_affinity": 2.24}, "gap": 4.26}, "one-shot HSE06": {"top": {"ionisation_energy": 6.38, "electron_affinity": 0.98}, "bottom": {"ionisation_energy": 7.18, "electron_affinity": 1.79}, "gap": 5.39}}, "r²SCAN+rVV10_sites": [{"what": "N", "depth_under_the_top_layer_A": -1.77, "as": "1 NH2 on 2 cations at 2.34 Å, -0.64 e"}, {"what": "N", "depth_under_the_top_layer_A": -1.53, "distances_to_those_before_A": [3.62], "as": "1 NH2 on 2 cations at 2.29 Å, -0.63 e"}, {"what": "O vacancy", "depth_under_the_top_layer_A": -2.35, "distances_to_those_before_A": [3.52, 3.38]}]}, "in the second layer": {"search": "PET-MAD relaxed 1213 starts, of which 0 left the phase, and r²SCAN+rVV10 relaxed 4. Of PET-MAD's starts, 1 came from the forms that like dopants or hosts take. The others ended +0.24, +0.26 and +0.37 eV from this one.", "r²SCAN+rVV10_change_in_the_bonds_far_from_them_A": 0.01, "that_change_in_each_layer_from_the_top_A": [0.15, 0.44, 0.04, 0.01, 0.01, 0.0], "solution_energy_eV_per_N": {"r²SCAN+rVV10": 3.258, "r²SCAN": 3.193, "PBEsol": 2.872, "LDA": 3.106, "one-shot HSE06": 2.961, "methods_agree_on_the_sign": "yes"}, "change_from_the_undoped_film_in_the_top's_vacuum_over_the_bottom's_eV": {"r²SCAN+rVV10": 0.21, "r²SCAN": 0.21, "PBEsol": 0.19, "LDA": 0.19}, "the_film's_own_edges_eV": {"r²SCAN+rVV10": {"top": {"ionisation_energy": 6.45, "electron_affinity": 2.97}, "bottom": {"ionisation_energy": 6.2, "electron_affinity": 2.72}, "gap": 3.48}, "one-shot HSE06": {"top": {"ionisation_energy": 7.07, "electron_affinity": 2.56}, "bottom": {"ionisation_energy": 6.82, "electron_affinity": 2.31}, "gap": 4.51}}, "r²SCAN+rVV10_sites": [{"what": "O vacancy", "depth_under_the_top_layer_A": 2.98}, {"what": "N", "depth_under_the_top_layer_A": 2.41, "distances_to_those_before_A": [4.0], "as": "1 N on 4 cations at 2.09 Å, -1.65 e"}, {"what": "N", "depth_under_the_top_layer_A": 2.38, "distances_to_those_before_A": [2.26, 3.7], "as": "1 N on 4 cations at 2.17 Å, -1.73 e"}]}, "in the middle": {"search": "PET-MAD relaxed 943 starts, of which 5 left the phase, and r²SCAN+rVV10 relaxed 3. The others ended +0.05 and +0.12 eV from this one.", "r²SCAN+rVV10_change_in_the_bonds_far_from_them_A": 0.03, "that_change_in_each_layer_from_the_top_A": [0.06, 0.14, 0.43, 0.03, 0.01, 0.01], "solution_energy_eV_per_N": {"r²SCAN+rVV10": 3.304, "r²SCAN": 3.231, "PBEsol": 2.923, "LDA": 3.169, "one-shot HSE06": 2.987, "methods_agree_on_the_sign": "yes"}, "change_from_the_undoped_film_in_the_top's_vacuum_over_the_bottom's_eV": {"r²SCAN+rVV10": 0.26, "r²SCAN": 0.26, "PBEsol": 0.23, "LDA": 0.23}, "the_film's_own_edges_eV": {"r²SCAN+rVV10": {"top": {"ionisation_energy": 6.54, "electron_affinity": 3.06}, "bottom": {"ionisation_energy": 6.25, "electron_affinity": 2.77}, "gap": 3.48}, "one-shot HSE06": {"top": {"ionisation_energy": 7.15, "electron_affinity": 2.66}, "bottom": {"ionisation_energy": 6.85, "electron_affinity": 2.36}, "gap": 4.49}}, "r²SCAN+rVV10_sites": [{"what": "O vacancy", "depth_under_the_top_layer_A": 6.09}, {"what": "N", "depth_under_the_top_layer_A": 5.57, "distances_to_those_before_A": [4.0], "as": "1 N on 4 cations at 2.09 Å, -1.65 e"}, {"what": "N", "depth_under_the_top_layer_A": 5.56, "distances_to_those_before_A": [2.24, 3.7], "as": "1 N on 4 cations at 2.17 Å, -1.74 e"}]}}, "r²SCAN+rVV10_structure_with_the_dopants_in_the_top_layer": {"cell_A": [[6.726, 0.0, 0.0], [3.239, 6.537, 0.0], [0.0, 0.0, 34.8]], "fractional_positions": {"H": "0.2345 0.5354 0.7990; 0.9650 0.6615 0.7942; 0.4419 0.9602 0.7893; 0.5811 0.7102 0.7886; 0.9932 0.5198 0.2238; 0.4852 0.1660 0.2078; 0.7397 0.0164 0.2073; 0.1823 0.1019 0.2010", "N": "0.1105 0.6012 0.7794; 0.4847 0.8343 0.7725", "O": "0.8511 0.9816 0.7501; 0.1076 0.1509 0.7415; 0.4353 0.4904 0.7407; 0.8267 0.5224 0.7274; 0.4942 0.1606 0.7085; 0.0555 0.6936 0.7014; 0.4062 0.8156 0.6945; 0.7958 0.2204 0.6729; 0.1512 0.3439 0.6640; 0.7064 0.8661 0.6570; 0.3957 0.5114 0.6434; 0.1179 0.8889 0.6312; 0.7955 0.5378 0.6190; 0.3578 0.0619 0.6135; 0.7156 0.1794 0.6023; 0.0983 0.5815 0.5827; 0.4557 0.7106 0.5727; 0.0127 0.2352 0.5661; 0.6993 0.8800 0.5534; 0.4219 0.2546 0.5407; 0.0997 0.9048 0.5284; 0.6623 0.4278 0.5228; 0.0164 0.5498 0.5114; 0.4021 0.9498 0.4925; 0.7595 0.0775 0.4819; 0.3165 0.6014 0.4756; 0.0033 0.2465 0.4627; 0.7260 0.6219 0.4499; 0.4044 0.2719 0.4373; 0.9667 0.7945 0.4322; 0.3219 0.9148 0.4214; 0.7045 0.3209 0.4013; 0.0633 0.4456 0.3912; 0.6195 0.9691 0.3852; 0.3081 0.6132 0.3710; 0.0302 0.9896 0.3609; 0.7069 0.6407 0.3466; 0.2680 0.1639 0.3414; 0.6342 0.2704 0.3298; 0.0053 0.6911 0.3112; 0.3657 0.8194 0.3021; 0.9215 0.3434 0.2938; 0.6044 0.9805 0.2766; 0.3313 0.3626 0.2720; 0.0190 0.9990 0.2578; 0.5626 0.5392 0.2532; 0.9405 0.6499 0.2371; 0.2477 0.1686 0.2168; 0.6381 0.1603 0.2095", "Hf": "0.2044 0.8213 0.7404; 0.1804 0.3921 0.7269; 0.5100 0.2024 0.6480; 0.4681 0.7534 0.6367; 0.8148 0.5709 0.5573; 0.7744 0.1207 0.5450; 0.1194 0.9368 0.4669; 0.0793 0.4866 0.4543; 0.4249 0.3044 0.3755; 0.3814 0.8572 0.3640; 0.7181 0.6762 0.2855; 0.6867 0.2283 0.2717", "Zr": "0.7475 0.2762 0.7285; 0.6972 0.8335 0.7188; 0.0365 0.6509 0.6401; 0.9986 0.2016 0.6273; 0.3422 0.0165 0.5497; 0.3001 0.5674 0.5375; 0.6454 0.3848 0.4588; 0.6035 0.9347 0.4470; 0.9486 0.7523 0.3690; 0.9085 0.3011 0.3557; 0.2438 0.1245 0.2764; 0.2109 0.6752 0.2685"}}, "run_times": ["a crystal's r²SCAN+rVV10 relaxation in VASP, with steps from PET-MAD (12 atoms): 255 s on 16 vCPUs (AMD EPYC).", "a search of the faces with the learned potential PET-MAD, 4 runs (72 to 84 atoms): 281 to 829 s each on 16 vCPUs (AMD EPYC, Intel Xeon).", "a film's r²SCAN+rVV10 relaxation in VASP, with steps from PET-MAD, 14 runs (72 to 84 atoms): 817 to 2,113 s each on 16 vCPUs (AMD EPYC, Intel Xeon).", "a search of the dopants' sites with the learned potential PET-MAD, 16 runs (83 atoms): 229 to 918 s each on 32 vCPUs (AMD EPYC, Intel Xeon).", "a film's single points in VASP, in r²SCAN+rVV10, r²SCAN, PBEsol and the LDA, with Bader's charges by critic2, 4 runs (83 to 84 atoms): 1,800 to 2,418 s each on 16 vCPUs (AMD EPYC, Intel Xeon).", "a film's one-shot HSE06 single point in VASP, after one in r²SCAN+rVV10, 4 runs (83 to 84 atoms): 1,297 to 1,919 s each on 32 vCPUs (AMD EPYC).", "a crystal's single points in VASP, in r²SCAN+rVV10, r²SCAN, PBEsol and the LDA, with Bader's charges by critic2 (12 atoms): 233 s on 8 vCPUs (AMD EPYC).", "a crystal's one-shot HSE06 single point in VASP, after one in r²SCAN+rVV10 (12 atoms): 269 s on 8 vCPUs (AMD EPYC).", "a molecule's r²SCAN+rVV10 relaxation in VASP, and its single points in the other functionals, 2 runs (3 to 4 atoms): 344 to 457 s each on 16 vCPUs (AMD EPYC, Intel Xeon).", "a search of the dopants' sites with the learned potential PET-MAD (83 atoms): 30 s on 8 vCPUs (AMD EPYC)."]}